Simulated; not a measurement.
{"formula": "NbV2Se6", "space_group": "C2/m", "property": "electric field gradients and quadrupole couplings", "method": {"name": "r²SCAN+rVV10", "program": "dft", "known_error": "In our tests on 74 crystals, none a known magnet or with a U, 83 quadrupole couplings lay typically 10% from the measured ones, but small ones can be far off, and in four salts with nearly degenerate d orbitals Fe's Mössbauer splittings were mostly 1.6 to 3 times too large."}, "notes": ["The gradients are for atoms at rest. Vzz is the tensor's principal value of largest size. A coupling is the size of eQVzz/h, for the isotope's tabulated quadrupole moment Q (Stone, IAEA, INDC(NDS)-0833, 2021). A site's number counts its element's sites in the structure's order.", "The gradients are those of the magnetic state, whose order, uneven filling of the orbitals or slight distortion can give a site a gradient or an asymmetry that the structure's symmetry forbids. Where it makes a site's atoms differ, the largest is given. An NQR line leaves out the hyperfine field of that order, which would split it.", "The remaining notes are on the crystal's structure and ground state.", "Without a U, r²SCAN+rVV10 can turn an insulating sulfide or selenide with moments into a metal, as r²SCAN did GaV₄S₈ in our tests, though most such metals had no gap in HSE06 either.", "r²SCAN+rVV10 can give a metal moments that are too large, or that the real one lacks, and can choose the wrong order."], "caution": "Some of these results are doubtful; see the notes after them.", "values": {"sites": {"Nb": {"Vzz_1e21_V_per_m2": -7.05, "asymmetry": 0.05, "Vzz_axis": "at 59° to its shortest bond (to Se)", "isotope": "93Nb", "quadrupole_coupling_size_MHz": 54.6, "highest_NQR_line_MHz": 9.09}, "V": {"Vzz_1e21_V_per_m2": -2.97, "asymmetry": 0.85, "isotope": "51V", "quadrupole_coupling_size_MHz": 3.73, "highest_NQR_line_MHz": 0.738}, "Se1": {"Vzz_1e21_V_per_m2": -7.19, "asymmetry": 0.07}, "Se2": {"Vzz_1e21_V_per_m2": -10.1, "asymmetry": 0.15}, "Se3": {"Vzz_1e21_V_per_m2": -8.25, "asymmetry": 0.27}}}, "structure": {"cell": {"a": 16.041, "b": 3.486, "c": 7.494, "beta": 109.87}, "sites": [["Nb", "2a", 0, 0, 0], ["V", "4i", 0.3269, 0, 0.6592], ["Se", "4i", 0.1694, 0, 0.0931], ["Se", "4i", 0.1664, 0, 0.5782], ["Se", "4i", 0.4966, 0, 0.7432]], "relaxed_in": "r²SCAN+rVV10", "starting_structure": "a calculated one from the Alexandria database"}, "ground_state": {"method": "r²SCAN+rVV10", "program": "dft", "energy_above_hull_meV_per_atom": 37, "magnetic_order": "ferromagnetic", "kind_of_order_is_decided_in_this_method": false}, "notes_on_the_results": {"notes": ["By Löwdin's projections, Nb's d orbitals hold 4.00 electrons, and dxy + dx²−y² − (dxz + dyz)/2 − dz² is −0.11, with z along the axis of Vzz. These counts move charge from anions to cations, so they compare only between sites with like neighbours, and to about 0.03 electron. A positive imbalance makes Vzz more positive, but uneven p orbitals, which aren't counted, often outweigh it.", "At V, Se1, Se2 and Se3, a coarser mesh of k-points may change the gradient by up to a quarter, or by 0.04 × 10²¹ V/m² where it is small.", "Where the asymmetry is near 1, Vzz's sign and axis say little.", "The remaining notes are on the crystal's structure and ground state.", "The magnetic order is undecided, since the lowest states are too close to rank with confidence."]}, "run_times": {"this_property": ["r²SCAN+rVV10 single point with electric field gradients, 2 runs (9 atoms, spin-polarised): 70 s (972 k-points) and 3.0 min (2,112 k-points) on 16 vCPUs (AMD EPYC).", "r²SCAN+rVV10 single point (9 atoms, 640 k-points, spin-polarised): 59 s on 16 vCPUs (AMD EPYC).", "Together these used 82 vCPU-minutes."]}}